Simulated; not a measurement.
{"material": "amorphous SiO₂/largely crystalline HfO₂ with an oxide layer of 50% Gd and 50% Tm", "family": "dipole layers between amorphous silica and largely crystalline hafnia", "design": {"dopant": "Tm", "codopant": "Gd", "share": 50}, "added_cations_1e14_per_cm2": {"Gd": 3.63, "Tm": 3.63}, "method": "Learned potentials made this structure. NEP89 quenched the two films, and PET-MAD relaxed them, and then, with every mass set to 25 u, melted the middle of the stack at 5000 K, held it at 3200 K for 4.5 ps, cooled it to 1400 K in 9 ps and then to 100 K, and relaxed it. r²SCAN in VASP at 420 eV (PAW, Γ point, dipole correction) then relaxed it for up to 12 steps, towards 0.12 eV/Å. Atoms tagged 0 stayed where the potentials put them, and those tagged 2 moved as one body. A threshold shift is the vacuum step of a blank, which is the same stack with a layer of HfO₂, less this stack's. The learned potential is poor for open 4f shells, so it melted Y in place of Gd, and only the DFT relaxation tells the two apart. There Gd is trivalent, with its 4f electrons held in the core, so their levels are left out of the gap. The learned potential is poor for open 4f shells, so it melted Lu in place of Tm, and only the DFT relaxation tells the two apart. There Tm is trivalent, with its 4f electrons held in the core, so their levels are left out of the gap. Our DFT code has no PAW file of Eu, Gd or Yb with 4f in the core, so VASP calculated these cells. The undoped ones are our DFT code's.", "check_against_measurements": "This method missed its check: for six elements, differences between mean shifts were 0.32 V off, where 0.25 was allowed and predicting no change gives 0.44. That supports a large change's direction, and not its size. The other quantities are unchecked. Measured with Gd alone, in other stacks: about −0.35 V from a cap of unknown dose, though +0.11 V without the gate's silicon overlayer (Caraveo-Frescas et al., Applied Physics Letters, 2012). No measured shift was compared for Tm.", "limits": "There is no silicon channel, gate metal or fixed charge, and the layer was put at the interface by hand. The potentials have no explicit long-range electrostatics. PET-MAD's energies favour large dipoles more than r²SCAN's do, so it probably exaggerates differences between layers. The slab's free faces can set its gap. The melt's height is fixed by an assumed volume for each oxide, which the added thickness mostly repeats.", "note": "This is one small glass. Its step scatters from glass to glass by 0.6 to 1.2 V, depending on the layer, so only the mean of many is a prediction. A state's shares are of its weight inside VASP's PAW spheres, and another division would give other shares.", "caution": "Some of these results are doubtful; see the notes after them.", "zero_of_the_shifts": "The blank only adds HfO₂ to HfO₂, which should shift nothing, yet its vacuum step lies 0.26 ± 0.05 V from that of the stack with no layer, for an unknown cause. So the zero of these shifts is unsure by about that much, and those from the blank were mostly more negative than the measured ones.", "threshold_shift_of_all_cells_V": {"mean": -0.281, "standard_error": 0.082, "cells": 128, "mean_from_the_stack_with_no_layer": -0.016}, "r2SCAN": {"vacuum_step_hafnia_less_silica_eV": -1.476, "slab_gap_eV": 4.048, "highest_filled_state_shares": {"Si": 0.0, "O": 0.92, "Hf": 0.0, "Gd": 0.02, "Tm": 0.05}, "lowest_empty_state_shares": {"Si": 0.0, "O": 0.13, "Hf": 0.86, "Gd": 0.0, "Tm": 0.0}, "threshold_shift_V": 0.624, "largest_force_left_eV_per_angstrom": 0.086, "dopants": {"Gd": {"effective_coordination_number": 5.09, "oxygen_bond_angstrom": 2.32, "share_of_its_oxygens_on_Si": 0.62, "share_of_its_oxygens_on_Hf": 0.33}, "Tm": {"effective_coordination_number": 5.52, "oxygen_bond_angstrom": 2.211, "share_of_its_oxygens_on_Si": 0.58, "share_of_its_oxygens_on_Hf": 0.47}}, "Si_O_Si_bridges": 38, "oxygens_on_one_Si": 20, "O_O_bonds": 0}, "structure_from_the_learned_potentials": {"cell_angstrom": [10.5, 10.5, 29.0], "elements": "Si O Si O O O O O O Si O O O O Si Si O Si O Si O O O O Si O Si Si O O Si O O Si Si Si O O O Si O Si O O O Si Si Si Si O O O O O O O O O O O Si Si O O Si O O Si O O O O O O O Hf Hf O O Hf O O O Hf O O Hf O Hf O O Hf O Hf O O Hf Hf O O Hf O O Hf O O O O Hf Hf Hf O O O O O Hf O Hf O O O O O O O O Hf Hf O O O Hf Hf Hf O O O O O O Hf Hf O O O O O O O Gd O O Gd Tm Tm O O Tm O Tm Gd Gd O", "tags": "00010100001101010001111001111001111101100101001000011001000111011110001111212111112121212121211111221211212122221112212222211211122122121222122211111111111111111111", "positions_angstrom": [[9.522, 5.212, 6.288], [1.116, 10.161, 7.498], [8.882, 2.516, 6.281], [0.786, 10.473, 11.749], [2.77, 6.05, 5.456], [7.794, 0.642, 15.987], [8.828, 3.955, 5.504], [6.67, 3.954, 8.854], [2.35, 8.626, 5.573], [1.227, 9.735, 5.909], [10.457, 10.358, 14.676], [0.592, 2.42, 13.416], [7.623, 1.512, 6.014], [4.441, 8.284, 9.954], [9.323, 7.994, 6.228], [2.642, 5.078, 8.975], [2.025, 3.406, 5.193], [4.542, 7.228, 8.739], [2.175, 1.933, 7.244], [3.751, 1.325, 10.731], [7.477, 1.613, 10.146], [0.427, 1.046, 9.466], [2.762, 1.927, 11.864], [5.944, 7.46, 7.92], [6.15, 8.318, 6.54], [4.462, 10.5, 11.384], [1.005, 6.789, 14.135], [0.272, 7.344, 9.09], [2.953, 0.802, 9.396], [8.635, 5.38, 7.656], [1.447, 2.0, 5.786], [6.628, 9.599, 10.203], [10.411, 7.928, 13.759], [3.898, 9.5, 15.485], [9.424, 5.457, 11.138], [0.184, 10.087, 10.363], [1.71, 0.561, 5.066], [4.907, 2.432, 10.347], [5.549, 8.245, 12.35], [3.375, 7.465, 6.024], [9.518, 6.581, 5.445], [7.495, 2.168, 16.291], [7.717, 8.217, 6.12], [4.081, 5.803, 9.402], [3.365, 7.484, 7.649], [2.111, 4.739, 6.169], [9.75, 8.925, 14.938], [8.258, 4.146, 8.631], [6.875, 0.624, 7.18], [3.033, 4.495, 7.465], [9.944, 7.774, 7.734], [8.838, 3.009, 15.857], [3.578, 4.238, 15.845], [5.924, 9.937, 6.632], [8.842, 2.826, 7.879], [9.088, 9.981, 10.442], [4.935, 7.755, 5.569], [0.576, 4.932, 6.668], [10.242, 9.147, 5.539], [1.462, 6.257, 8.913], [7.813, 0.055, 9.681], [6.235, 2.462, 9.445], [5.98, 1.523, 8.172], [9.761, 6.748, 10.2], [5.3, 9.153, 11.014], [9.04, 4.227, 10.051], [8.128, 8.658, 14.859], [1.67, 0.915, 8.396], [10.326, 1.927, 5.909], [8.086, 10.448, 8.025], [2.12, 3.888, 9.897], [0.825, 8.755, 9.723], [7.214, 2.369, 17.87], [2.976, 6.572, 17.707], [1.469, 4.68, 23.93], [6.609, 1.385, 19.45], [8.475, 6.125, 22.4], [5.66, 3.47, 19.71], [4.709, 1.026, 20.319], [10.138, 5.438, 19.517], [2.877, 9.588, 16.814], [1.753, 0.932, 20.141], [6.718, 2.29, 21.924], [6.707, 5.259, 19.043], [1.463, 2.237, 23.867], [4.823, 0.63, 17.942], [3.218, 3.533, 23.506], [0.314, 3.619, 19.364], [6.719, 3.54, 23.51], [4.891, 8.187, 15.544], [4.972, 9.931, 23.926], [10.418, 1.698, 19.607], [10.216, 7.532, 21.909], [3.178, 6.96, 19.7], [10.214, 8.421, 16.424], [6.938, 9.92, 18.941], [3.301, 10.322, 19.007], [1.503, 7.942, 17.172], [6.722, 10.259, 22.113], [8.475, 9.937, 23.924], [3.759, 3.025, 19.977], [3.222, 5.004, 22.114], [3.098, 9.4, 14.073], [6.352, 8.278, 19.924], [10.219, 10.259, 22.103], [3.028, 2.63, 18.141], [3.217, 2.282, 21.918], [8.56, 4.899, 18.086], [4.973, 0.874, 22.404], [10.222, 8.786, 23.492], [1.47, 0.871, 22.392], [10.211, 2.286, 21.912], [3.12, 4.797, 19.418], [0.834, 3.747, 16.338], [8.357, 5.979, 20.313], [8.471, 2.244, 23.876], [4.973, 6.122, 22.403], [6.16, 2.842, 15.544], [3.224, 8.785, 23.496], [6.733, 7.538, 21.918], [3.226, 7.531, 21.914], [3.224, 10.255, 22.106], [4.966, 4.683, 23.934], [0.448, 5.974, 17.662], [1.327, 6.293, 20.299], [1.472, 7.489, 23.862], [4.989, 0.185, 15.442], [9.464, 4.907, 16.279], [5.786, 4.844, 15.582], [8.482, 7.494, 23.875], [6.722, 5.01, 22.121], [4.439, 8.77, 19.628], [8.47, 0.878, 22.398], [1.472, 6.117, 22.396], [2.368, 4.577, 17.489], [4.965, 2.24, 23.88], [6.85, 7.28, 18.384], [4.978, 7.49, 23.873], [8.472, 4.688, 23.931], [10.221, 5.004, 22.11], [5.176, 6.349, 20.237], [6.728, 8.787, 23.502], [10.218, 3.534, 23.502], [1.473, 9.931, 23.917], [0.135, 5.536, 14.693], [7.704, 5.553, 15.354], [0.122, 4.752, 11.928], [0.0, 1.04, 17.829], [8.176, 5.892, 12.041], [2.153, 6.189, 13.148], [7.28, 7.017, 13.505], [2.002, 8.645, 19.032], [2.024, 7.307, 15.316], [6.652, 9.441, 16.564], [3.912, 7.392, 13.621], [4.15, 1.96, 16.34], [5.368, 5.908, 13.961], [2.35, 1.719, 15.236], [1.802, 0.542, 13.424], [8.504, 1.223, 20.226], [0.134, 1.63, 15.867], [1.774, 3.93, 14.221], [0.724, 2.837, 11.143], [5.594, 5.118, 17.462]]}, "structure_after_r2SCAN": {"cell_angstrom": [10.5, 10.5, 29.0], "elements": "Si O Si O O O O O O Si O O O O Si Si O Si O Si O O O O Si O Si Si O O Si O O Si Si Si O O O Si O Si O O O Si Si Si Si O O O O O O O O O O O Si Si O O Si O O Si O O O O O O O Hf Hf O O Hf O O O Hf O O Hf O Hf O O Hf O Hf O O Hf Hf O O Hf O O Hf O O O O Hf Hf Hf O O O O O Hf O Hf O O O O O O O O Hf Hf O O O Hf Hf Hf O O O O O O Hf Hf O O O O O O O Gd O O Gd Tm Tm O O Tm O Tm Gd Gd O", "tags": "00010100001101010001111001111001111101100101001000011001000111011110001111212111112121212121211111221211212122221112212222211211122122121222122211111111111111111111", "positions_angstrom": [[9.522, 5.212, 6.288], [1.116, 10.161, 7.498], [8.882, 2.516, 6.281], [0.784, 10.616, 11.775], [2.77, 6.05, 5.456], [7.971, 1.102, 16.043], [8.828, 3.955, 5.504], [6.67, 3.954, 8.854], [2.35, 8.626, 5.573], [1.227, 9.735, 5.909], [10.559, 10.76, 14.716], [0.639, 2.685, 13.394], [7.623, 1.512, 6.014], [4.456, 8.299, 9.949], [9.323, 7.994, 6.228], [2.633, 5.108, 8.963], [2.025, 3.406, 5.193], [4.542, 7.228, 8.739], [2.175, 1.933, 7.244], [3.744, 1.393, 10.703], [7.492, 1.651, 10.138], [0.412, 1.061, 9.44], [2.77, 2.033, 11.817], [5.944, 7.46, 7.92], [6.15, 8.318, 6.54], [4.463, 10.57, 11.332], [1.069, 7.202, 14.117], [0.277, 7.392, 9.096], [2.95, 0.822, 9.39], [8.635, 5.38, 7.656], [1.447, 2.0, 5.786], [6.624, 9.651, 10.134], [10.499, 8.368, 13.756], [4.058, 9.877, 15.458], [9.44, 5.538, 11.143], [0.191, 10.147, 10.402], [1.71, 0.561, 5.066], [4.905, 2.488, 10.327], [5.622, 8.426, 12.33], [3.375, 7.465, 6.024], [9.518, 6.581, 5.445], [7.666, 2.627, 16.348], [7.717, 8.217, 6.12], [4.077, 5.809, 9.399], [3.365, 7.484, 7.649], [2.111, 4.739, 6.169], [9.841, 9.333, 14.962], [8.258, 4.146, 8.631], [6.875, 0.624, 7.18], [3.033, 4.495, 7.465], [9.944, 7.774, 7.734], [8.998, 3.477, 15.899], [3.754, 4.676, 15.782], [5.924, 9.937, 6.632], [8.842, 2.826, 7.879], [9.09, 10.037, 10.479], [4.935, 7.755, 5.569], [0.576, 4.932, 6.668], [10.242, 9.147, 5.539], [1.467, 6.303, 8.911], [7.834, 0.094, 9.674], [6.234, 2.476, 9.437], [5.98, 1.523, 8.172], [9.734, 6.804, 10.173], [5.307, 9.235, 10.958], [9.037, 4.276, 10.069], [8.229, 9.083, 14.858], [1.67, 0.915, 8.396], [10.326, 1.927, 5.909], [8.086, 10.448, 8.025], [2.093, 3.91, 9.86], [0.815, 8.8, 9.767], [7.443, 2.853, 17.933], [3.118, 7.039, 17.668], [1.668, 5.177, 23.877], [6.807, 1.892, 19.492], [8.673, 6.622, 22.347], [5.813, 3.946, 19.672], [4.891, 1.503, 20.284], [10.324, 5.922, 19.488], [3.02, 9.994, 16.768], [1.958, 1.448, 20.116], [6.916, 2.786, 21.871], [6.887, 5.749, 19.02], [1.661, 2.733, 23.814], [4.937, 1.078, 17.892], [3.416, 4.029, 23.453], [0.438, 4.087, 19.334], [6.918, 4.036, 23.457], [5.02, 8.551, 15.548], [5.171, 10.427, 23.873], [10.604, 2.168, 19.601], [10.414, 8.029, 21.856], [3.364, 7.413, 19.641], [10.331, 8.811, 16.43], [7.075, 10.435, 18.965], [3.498, 10.76, 18.991], [1.645, 8.386, 17.162], [6.921, 10.756, 22.06], [8.673, 10.434, 23.871], [3.911, 3.501, 19.895], [3.421, 5.5, 22.061], [3.237, 9.742, 14.063], [6.539, 8.77, 19.897], [10.417, 10.755, 22.05], [3.207, 3.146, 18.053], [3.415, 2.779, 21.865], [8.716, 5.387, 18.087], [5.171, 1.37, 22.351], [10.42, 9.283, 23.439], [1.668, 1.367, 22.338], [10.409, 2.783, 21.86], [3.311, 5.274, 19.352], [0.996, 4.224, 16.274], [8.548, 6.486, 20.285], [8.669, 2.741, 23.823], [5.171, 6.618, 22.35], [6.314, 3.275, 15.629], [3.422, 9.281, 23.443], [6.931, 8.034, 21.865], [3.424, 8.027, 21.861], [3.422, 10.752, 22.053], [5.165, 5.179, 23.881], [0.605, 6.432, 17.64], [1.526, 6.75, 20.261], [1.67, 7.986, 23.809], [5.134, 0.574, 15.398], [9.607, 5.369, 16.289], [5.921, 5.256, 15.615], [8.68, 7.99, 23.822], [6.92, 5.506, 22.068], [4.627, 9.222, 19.564], [8.668, 1.374, 22.345], [1.67, 6.613, 22.343], [2.555, 5.039, 17.4], [5.163, 2.736, 23.827], [7.045, 7.785, 18.366], [5.176, 7.987, 23.82], [8.67, 5.184, 23.878], [10.419, 5.5, 22.057], [5.371, 6.837, 20.21], [6.926, 9.284, 23.449], [10.416, 4.03, 23.449], [1.671, 10.427, 23.864], [0.157, 5.956, 14.615], [7.836, 5.965, 15.385], [0.203, 4.893, 11.895], [0.201, 1.496, 17.84], [8.235, 5.978, 12.096], [2.183, 6.606, 13.091], [7.43, 7.33, 13.485], [2.181, 9.098, 19.007], [2.096, 7.658, 15.315], [6.81, 9.852, 16.588], [4.0, 7.691, 13.665], [4.256, 2.366, 16.243], [5.506, 6.253, 13.979], [2.443, 2.104, 15.175], [1.852, 0.806, 13.43], [8.7, 1.69, 20.224], [0.256, 2.073, 15.86], [1.784, 4.334, 14.059], [0.648, 2.906, 11.107], [5.752, 5.65, 17.472]]}, "notes_on_the_results": {"known_limit": "Where our DFT code holds a lanthanide's 4f shell in the core, it uses pslibrary's PAW files with an added f projector. That projector was set by agreement with VASP, so a repeat in VASP isn't wholly independent. "}, "run_times": ["melt and quench of 2 cells with the learned potential PET-MAD, 64 runs (164 atoms): 3,252 to 5,712 s each on 4 vCPUs (AMD EPYC, Intel Xeon).", "r²SCAN relaxation in VASP, 128 runs (164 atoms): 1,380 to 11,804 s each on 16 vCPUs (AMD EPYC, Intel Xeon).", "HSE06 single point in VASP, 4 runs (164 atoms): 1,364 to 2,276 s each on 16 vCPUs (AMD EPYC)."]}